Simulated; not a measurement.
{"formula": "La5YAu6", "space_group": "Immm", "property": "electric field gradients and quadrupole couplings", "method": {"name": "r²SCAN", "program": "dft", "known_error": "These runs use's own PAW data, which differ from the ground state's."}, "notes": ["The gradients are for atoms at rest. Vzz is the tensor's principal value of largest size. A coupling is the size of eQVzz/h, for the isotope's tabulated quadrupole moment Q (Stone, IAEA, INDC(NDS)-0833, 2021). A site's number counts its element's sites in the structure's order.", "Spin–orbit coupling is left out, which can move the gradients at and beside Au. In our tests it moved some heavy elements' by next to nothing, and Bi's in Bi₂Se₃ by over half.", "At La1, La2, La3 and Y, a coarser mesh of k-points may change the gradient by up to a quarter, or by 0.04 × 10²¹ V/m² where it is small."], "caution": "Some of these results are doubtful; see the notes after them.", "values": {"sites": {"La1": {"Vzz_1e21_V_per_m2": -7.4, "asymmetry": 0.41, "isotope": "139La", "quadrupole_coupling_size_MHz": 36.8, "highest_NQR_line_MHz": 7.76}, "La2": {"Vzz_1e21_V_per_m2": 2.32, "asymmetry": 0.3, "isotope": "139La", "quadrupole_coupling_size_MHz": 11.6, "highest_NQR_line_MHz": 2.46}, "La3": {"Vzz_1e21_V_per_m2": -1.9, "asymmetry": 0.32, "isotope": "139La", "quadrupole_coupling_size_MHz": 9.46, "highest_NQR_line_MHz": 2.01}, "Y": {"Vzz_1e21_V_per_m2": 1.31, "asymmetry": 0.6}, "Au1": {"Vzz_1e21_V_per_m2": -6.38, "asymmetry": 0.97, "Vzz_axis": "along b (towards a neighbouring Au)", "isotope": "197Au", "quadrupole_coupling_size_MHz": 84.4, "highest_NQR_line_MHz": 48.4}, "Au2": {"Vzz_1e21_V_per_m2": 3.43, "asymmetry": 0.77, "Vzz_axis": "along a", "isotope": "197Au", "quadrupole_coupling_size_MHz": 45.4, "highest_NQR_line_MHz": 24.8}}}, "structure": {"cell": {"a": 5.259, "b": 7.516, "c": 15.861}, "sites": [["La", "2a", 0, 0, 0], ["La", "4i", 0, 0, 0.3281], ["La", "4j", 0.5, 0, 0.1632], ["Y", "2d", 0.5, 0, 0.5], ["Au", "4h", 0, 0.221, 0.5], ["Au", "8l", 0, 0.2645, 0.1584]], "relaxed_in": "r²SCAN", "starting_structure": "a calculated one from the Alexandria database"}, "ground_state": {"method": "r²SCAN", "program": "dft", "energy_above_hull_meV_per_atom": 64, "magnetic_order": "none"}, "notes_on_the_results": {"notes": ["At Au2, a coarser mesh of k-points changes the gradient by 13%.", "By Löwdin's projections in the DFT code, Au1's d orbitals hold 9.60 electrons, and dxy + dx²−y² − (dxz + dyz)/2 − dz² is 0.00, with z along the axis of Vzz; Au2's d orbitals hold 9.59 electrons, and dxy + dx²−y² − (dxz + dyz)/2 − dz² is 0.00, with z along the axis of Vzz. These counts move charge from anions to cations, so they compare only between sites with like neighbours, and to about 0.03 electron. A positive imbalance makes Vzz more positive, but uneven p orbitals, which aren't counted, often outweigh it.", "The gradient at Au1 and Au2 is less sure than the known error says. Those of linear gold(I) were 11 to 38% too small, and those of square-planar gold(III) up to 1.9 mm/s off, most of all where the measured one is near zero.", "Where the asymmetry is near 1, Vzz's sign and axis say little."]}, "run_times": {"this_property": ["r²SCAN single point with electric field gradients (12 atoms, 576 k-points): 2.9 min on 4 vCPUs (Intel Xeon).", "r²SCAN single point with electric field gradients on a coarser k-mesh as a check (12 atoms, 320 k-points): 92 s on 4 vCPUs (Intel Xeon).", "r²SCAN single point (12 atoms, 320 k-points): 13 s on 16 vCPUs (AMD EPYC).", "Together these used 21 vCPU-minutes."]}}